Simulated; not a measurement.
{"formula": "KSr2LaSe4", "space_group": "P2/m", "property": "spin–orbit splittings at the band edges", "method": {"name": "r²SCAN with spin–orbit coupling", "program": "dft", "known_error": "In our tests on 11 semiconductors with no atom heavier than tellurium, r²SCAN's split-off energies were typically 5% under the measured ones (in Carrier and Wei, arXiv:cond-mat/0403409), while its gaps are usually too narrow, and its spin splittings have had only one test against measurement (Sakano et al., arXiv:1205.3005)."}, "notes": ["The bands, and so the gap, were made self-consistent with spin–orbit coupling, with no atom moved.", "The crystal has an inversion, which with time reversal keeps every level twofold, so no band's spins are split.", "The remaining notes are on the crystal's structure and ground state.", "The gap in r²SCAN+rVV10 is typically 20 to 30% too narrow, by our tests."], "structure": {"cell": {"a": 7.594, "b": 4.429, "c": 7.675, "beta": 108.68}, "sites": [["K", "1a", 0, 0, 0], ["Sr", "1e", 0.5, 0.5, 0], ["Sr", "1g", 0.5, 0, 0.5], ["La", "1f", 0, 0.5, 0.5], ["Se", "2m", 0.2449, 0, 0.7378], ["Se", "2n", 0.2539, 0.5, 0.2684]], "relaxed_in": "r²SCAN+rVV10", "starting_structure": "a calculated one from the Alexandria database"}, "values": {"r²SCAN_gap_without_the_coupling_eV": 1.81, "r²SCAN_gap_with_the_coupling_eV": 1.69, "valence_top_at": "Γ", "conduction_bottom_at": "Γ", "valence_split_off_energy_eV": 0.33, "valence_spin_splitting_meV": 0, "valence_spin_splitting_coefficient_α_eV_Å": 0, "conduction_spin_splitting_meV": 0, "conduction_spin_splitting_coefficient_α_eV_Å": 0}, "ground_state": {"method": "r²SCAN+rVV10", "program": "dft", "energy_above_hull_meV_per_atom": 50, "magnetic_order": "none"}, "notes_on_the_results": {"notes": ["Without the coupling, the valence edge at Γ has three levels within 216 meV. With it, the second pair of levels there lies 133 meV lower than the first, and the third 449 meV lower. That fits one threefold level which the crystal field has split, with a split-off energy of 334 meV, though the levels' orbitals weren't examined.", "Without the coupling, the conduction edge isn't a threefold level that lies clear of the other bands, so it gets no split-off energy."]}, "run_times": {"this_property": ["r²SCAN single point, 2 runs (8 atoms): 10 s (36 k-points) and 17 s (144 k-points) on 4 vCPUs (Intel Xeon).", "r²SCAN single point with band energies, 2 runs (8 atoms, 36 k-points): 17 s (bands at 22 k-points) and 18 s (bands at 108 k-points) on 4 vCPUs (Intel Xeon).", "r²SCAN+SOC single point with band energies (8 atoms, 36 k-points, with a search for the band edges over many further k-points): 12 s on 16 vCPUs (Intel Xeon).", "Together these used 7.3 vCPU-minutes."]}}